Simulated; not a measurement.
{"formula": "Cs2NaSc3F12", "space_group": "R-3m", "property": "relaxed structure and formation energy", "method": {"name": "r²SCAN", "program": "dft", "known_error": "On oxides and halides in our tests, it missed measured formation enthalpies by 0.07 eV per atom and volumes by 1% on average. Its competing phases and elements may have used any of our builds. Put on one zero, their energies agreed within 0.13 meV per atom in nine of ten, but about one magnetic run in fifty ended in another state."}, "notes": ["A learned potential took the relaxation's first steps, and DFT finished it. No distortion of lower symmetry was looked for, except any that an order of spins or orbitals brings, so the crystal may be unstable against one.", "The hull is built from a list of measured and predicted phases of these elements, in the same method. Most of those were relaxed by a learned potential and then loosely by DFT, which in a few left the potential's cell as it was.", "In our tests the cohesive energies of 22 transition metals missed by 0.4 eV per atom on average, and a compound carries its elements' errors in proportion.", "A label such as F1 counts that element's sites, in the structure's order.", "The formation energy is relative to bcc Cs, bcc Na, hcp Sc (ferromagnetic in r²SCAN, unlike the real metal; the moments lower that metal by about 40 meV per Sc atom) and F₂ molecules.", "Our list of phases has no other structure of this formula, so none was compared.", "The gap of a halide in r²SCAN is typically 25 to 35% too narrow, by our tests."], "values": {"formation_energy_eV_per_atom": -3.874, "energy_above_hull_meV_per_atom": 22, "cohesive_energy_eV_per_atom": 5.27, "band_gap_eV": 7.04, "gap_is_direct": false, "least_direct_gap_eV": 7.07, "density_g_per_cm3": 3.34, "volume_Å3_per_atom": 18.02, "magnetic_order": "none", "dimensions_of_bonding": 3, "is_polar": false, "nearest_neighbours_Å": {"Sc–F": 1.96, "Na–F": 2.3, "Cs–F": 3.08}, "neighbours": {"Cs": "6 F (3 at 3.08 and 3 at 3.57 Å) [12 more F at 3.87 to 3.92 Å]", "Na": "6 F at 2.30 Å [NaF₆ octahedron, angles 84 to 96°]", "Sc": "6 F (2 at 1.96 and 4 at 2.03 Å) [ScF₆ octahedron]", "F1": "2 Sc at 2.03 Å (144° apart) and 1 Cs at 3.57 Å", "F2": "1 Sc at 1.96 Å, 1 Na at 2.30 Å and 1 Cs at 3.08 Å"}, "shortest_distances_of_other_pairs_Å": {"Na–Sc": 3.84, "Sc–Sc": 3.87}, "lowest_mixture_of_other_formulas": [{"formula": "CsSc3F10", "space_group": "Pmma", "share_of_atoms": 0.518, "formation_energy_eV_per_atom": -4.124, "structure_is_from": "the Materials Project"}, {"formula": "Cs2NaScF6", "space_group": "Fm-3m", "share_of_atoms": 0.37, "formation_energy_eV_per_atom": -3.586, "structure_is_from": "the Materials Project"}, {"formula": "NaScF4", "space_group": "P3_1", "share_of_atoms": 0.111, "formation_energy_eV_per_atom": -3.865}], "energy_above_that_mixture_meV_per_atom": 22}, "structure": {"cell": {"a": 7.749, "c": 18.716}, "sites": [["Cs", "6c", 0, 0, 0.368], ["Na", "3a", 0, 0, 0], ["Sc", "9d", 0.5, 0, 0.5], ["F", "18h", 0.1264, 0.8736, 0.1789], ["F", "18h", 0.1479, 0.8521, 0.9374]], "relaxed_in": "r²SCAN", "before_relaxation": {"source": "a calculated one from the Alexandria database", "space_group": "R-3m", "cell": {"a": 7.859, "c": 18.937}, "sites": [["Cs", "6c", 0, 0, 0.3684], ["Na", "3a", 0, 0, 0], ["Sc", "9d", 0.5, 0, 0.5], ["F", "18h", 0.1259, 0.8741, 0.1761], ["F", "18h", 0.1515, 0.8485, 0.9375]]}}, "notes_on_the_results": {"notes": ["Through its 6 F, Na shares corners with 6 Sc. Through its 6 F, Sc shares corners with 2 Na and 4 Sc (Sc–F–Sc 144°). That count leaves out Cs.", "No moments survive from a start with parallel spins.", "The band gap is indirect, from the zone-boundary point k = (0, 0.5, 1) to the zone-boundary point k = (0, 0, 1.5). The least direct gap lies at the zone-boundary point k = (0, 0, 1.5). Here k is in the reciprocal axes of the conventional cell."]}, "run_times": {"relaxation_and_ground_state": ["The learned potential PET-MAD, first guess at the structure, which DFT may not use (18 atoms): 14 s on 4 vCPUs (AMD EPYC).", "r²SCAN single point, 2 runs (18 atoms): 17 s (3×3×3 k-mesh, spin-polarised) and 24 s (5×5×5 k-mesh) on 4 vCPUs (Intel Xeon).", "r²SCAN relaxation (18 atoms, 3×3×3 k-mesh, 5 steps): 16 s on 4 vCPUs (Intel Xeon).", "r²SCAN single point with band energies (18 atoms, 3×3×3 k-mesh, bands at 41 k-points): 8 s on 16 vCPUs (Intel Xeon).", "r²SCAN single point with band energies (18 atoms, 3×3×3 k-mesh, bands at 20 k-points): 18 s on 4 vCPUs (Intel Xeon).", "Together these used 8.1 vCPU-minutes."]}}